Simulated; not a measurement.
{"formula": "La7YCo3", "space_group": "P3m1", "property": "magnetic ground state among collinear orders", "method": {"name": "r²SCAN", "program": "dft", "known_error": "On metals of V to Ni other than oxides and halides in our tests, it told rightly whether a magnet has a net moment or is an antiferromagnet in 82 of 96, made strong magnets' net moments 14% too large on average, and gave moments to 13 of 22 that have no magnetic order. Its competing phases and elements may have used any of our builds. Put on one zero, their energies agreed within 0.13 meV per atom in nine of ten, but about one magnetic run in fifty ended in another state."}, "notes": ["The moments are spins alone, and a site's is that within a sphere whose radius is about 0.4 of its atom's shortest bond.", "The polarisation is averaged over about 0.1 eV.", "r²SCAN puts the magnetic metals Cr, Fe and Co too low in energy beside many of their compounds, so one that has been made can seem unstable, most of all where that element is among its competing phases."], "caution": "Some of these results are doubtful; see the notes after them.", "structure": {"cell": {"a": 7.878, "c": 6.506}, "sites": [["La", "1a", 0, 0, 0], ["La", "3d", 0.4973, 0.5027, 0.0183], ["La", "3d", 0.8333, 0.1667, 0.5419], ["Y", "1b", "1/3", "2/3", 0.5486], ["Co", "3d", 0.1678, 0.8322, 0.779]], "relaxed_in": "r²SCAN", "starting_structure": "a calculated one from the Alexandria database"}, "values": {"magnetic_order": "ferromagnetic", "kind_of_order_is_decided_in_this_method": true, "net_moment_μB_per_formula_unit": 0.49, "magnetisation_T": 0.016, "site_moments_μB": {"Co": 0.04}, "spin_polarisation_at_fermi_level_percent": 2, "list_of_orders": [{"order": "parallel spins", "energy_meV_per_magnetic_atom": -4.7}, {"order": "no moments", "energy_meV_per_magnetic_atom": 0}]}, "ground_state": {"method": "r²SCAN", "program": "dft", "energy_above_hull_meV_per_atom": 110}, "notes_on_the_results": {"notes": ["By their coarse meshes of k-points, the list's energies can be several meV off.", "DFT often gives a metal weak moments that the real one lacks, so this one's may not be real.", "This is the lowest state found from 11 collinear starts. The list's distances and energies, per Co, are from rougher runs with fewer k-points, on the structure relaxed from parallel spins. With the full k-points, and relaxed only where that promised a gain, the best other state lies 8.0 meV per Co higher. Most of the moment lies outside the spheres of the atoms that count as magnetic, so these energies aren't couplings between those atoms' spins."]}}